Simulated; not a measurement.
{"formula": "Na4CuAuP2", "space_group": "C2/m", "property": "effective masses", "method": {"name": "r²SCAN without spin–orbit coupling or phonons, as the bare bands' conductivity masses, averaged over each edge's carriers at 300 K", "program": "The DFT code and BoltzTraP2 26.3.1", "known_error": "In our tests against HSE06 with spin–orbit coupling, r²SCAN's mean masses were 8% off for the electrons of 12 semiconductors and 13% off for the holes of nine, which were mostly too light."}, "notes": ["A carrier's mass is the harmonic mean over directions.", "The distance to the next band is the least at one k-point, among the states within 0.1 eV of the edge.", "Spin–orbit coupling on its heavy atoms can change the masses markedly.", "Coordinates of k are in the reciprocal axes of the conventional cell."], "caution": "Some of these results are doubtful; see the notes after them.", "structure": {"cell": {"a": 6.937, "b": 8.636, "c": 5.398, "beta": 91.29}, "sites": [["Na", "8j", 0.1442, 0.3247, 0.2511], ["Cu", "2a", 0, 0, 0], ["Au", "2c", 0, 0, 0.5], ["P", "4i", 0.271, 0, 0.2311]], "relaxed_in": "r²SCAN", "starting_structure": "a calculated one from the Open Quantum Materials Database"}, "values": {"electron_mass_mₑ": 0.24, "electron_masses_by_direction_mₑ": {"at 7° from c": 0.099, "at 7° from the normal to the bc plane": 0.81, "along b": 0.86}, "electron_density_of_states_mass_mₑ": 0.4, "effective_density_of_conduction_states_at_300_K_per_cm3": 6.3e+18, "conduction_bottom_at": "Γ", "distance_to_the_next_conduction_band_eV": 0.22, "hole_mass_mₑ": 0.42, "hole_masses_by_direction_mₑ": {"at 2° from the normal to the ab plane": 0.16, "at 2° from a": 1.4, "along b": 5.3}, "hole_density_of_states_mass_mₑ": 2.4, "effective_density_of_valence_states_at_300_K_per_cm3": 9.2e+19, "valence_top_at": "near k = (0.55, 0, 0)", "distance_to_the_next_valence_band_eV": 0.05}, "ground_state": {"method": "r²SCAN", "program": "dft", "energy_above_hull_meV_per_atom": 0, "magnetic_order": "none"}, "notes_on_the_results": {"notes": ["HSE06 puts the valence top at zone-boundary point k = (0, 1, 0), so the holes' masses may differ from these.", "The remaining notes are on the crystal's structure and ground state.", "At its size, the gap in r²SCAN is typically 20 to 40% too narrow, by our tests, and can be under half the real one."]}, "run_times": {"this_property": ["r²SCAN single point with band energies, 2 runs (8 atoms, 144 k-points): 15 s (bands at 1 k-point) and 23 s (bands at 97 k-points) on 4 vCPUs (Intel Xeon).", "r²SCAN single point with band energies, 4 runs (8 atoms, 144 k-points): from 8 s (bands at 285 k-points) to 13 s (bands at 320 k-points) on 16 vCPUs (Intel Xeon), summing to 44 s.", "BoltzTraP2, band interpolation and Boltzmann transport (8 atoms, 4 bands, 601 irreducible k-points): 8 s on 4 vCPUs (AMD EPYC).", "Together these used 15 vCPU-minutes."]}}